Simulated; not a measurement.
{"material": "amorphous Si₀.₇La₀.₃O₁.₈₅ on GaN", "family": "amorphous insulators on GaN and silicon carbide", "design": {"channel": "GaN", "host": "Si", "guest": "La", "share": 0.3, "nitrogen": 0}, "what": "band alignment of amorphous Si₀.₇La₀.₃O₁.₈₅ on GaN(0001)", "method": "The line-up is the mean of 10 stacks in r²SCAN, and the insulator's edges are the median of 6 vibrating cells in dielectric-dependent PBE0. All were quenched with the learned potential PET-MAD. The channel's edges are HSE06's, with spin–orbit coupling. The code is our DFT code, but for the channel's lattice and spin–orbit shift and the permittivity, which are VASP's. The interfaces are abrupt, with no interlayer. A stack has a gap if r²SCAN gives it over 0.3 eV at its one k-point. The others are averaged in, and the barriers are unsound if they are the majority. The optical permittivity is from r²SCAN in VASP.", "check_against_measurements": {"summary": "Barriers for holes were compared with 18 photoemission values from three groups, mostly of simple oxides on GaN. A change of insulator within one group's values was 0.63 eV off, against 1.03 eV for predicting no change, but among the metal oxides alone it was hardly better than predicting no change. Barriers for electrons failed the same check (1.6 eV off, no better than no change), and oxynitrides, the interface's own dipole and the other properties are unchecked.", "properties": {"barrier for holes": {"bar": "missed, with an error in a change of 0.63 eV, where 0.5 was allowed and predicting no change gives 1.03", "least_change_taken_as_resolved": "0.65 eV"}}, "failed": {"barrier for electrons": "an error in a change of 1.63 eV, against a bar of 0.50 and 1.60 for predicting no change"}}, "known_limit": "Against 12 measured cases on GaN and SiC, ten of this method's conduction edges were within about 0.8 eV, as often high as low. MgO's was about 3 eV too low, and that of an oxide of Al and Ti 1.5 eV too high. So a change in the barrier for electrons between insulators was no better than predicting none.", "caveats": ["By our own rule, a cell is partly crystallised if its cations' strongest Bragg peak is over half a perfect crystal's. Glassy ones have 0.15 to 0.4 of it, and some lie between.", "The hybrid's gaps of these glasses can miss those of real films by about 2 eV either way. Silica's is 9.9 eV against a measured 8.9 (Afanas'ev and Stesmans, 2000), and MgO's barriers on GaN are 2.3 eV for holes and 0.1 for electrons, against a measured 1.2 and 2.8 (Supardan and colleagues, 2019)."], "against_photoemission": "This very pair wasn't compared. In the check's SiO₂ on GaN, the barrier for holes is within 0.1 eV of the median of 2 series of measurements (whose values span 1.2 eV). This design may miss by another amount.", "percent_of_stacks_with_a_gap": 100.0, "channel_gap_ev": 3.154, "values": {"electron_barrier_ev": 3.332, "hole_barrier_ev": 1.417, "insulator_gap_ev": 7.903, "density_g_cm3": 3.564, "optical_permittivity": 2.716}, "standard_errors_of_sampling": {"electron_barrier_ev": 0.18, "hole_barrier_ev": 0.153, "insulator_gap_ev": 0.108, "density_g_cm3": 0.054, "optical_permittivity": 0.037}, "partly_crystallised_but_counted_with_the_rest": {"stacks": "0 of 10", "cells_of_the_glass": "0 of 6"}, "definitions": "The barrier for holes is the channel's valence edge less the insulator's, and that for electrons is the insulator's conduction edge less the channel's. By our own rule, the glass's valence edge passes over one filled level for every 20 anions, which in oxides usually puts it 0.2 to 0.7 eV under the highest, and with nitrogen can put it further. Its conduction edge passes over up to as many empty levels that are spread over fewer than ten atoms.", "run_times": ["r²SCAN and HSE06 on the channel's crystal in our DFT code (4 atoms): 11 s on 16 vCPUs (Intel Xeon).", "melt, quench and vibrations of the glass with PET-MAD, 6 runs (114 atoms): 1,766 to 1,977 s each on 4 vCPUs (AMD EPYC).", "r²SCAN relaxation of the glass in our DFT code, 6 runs (114 atoms): 134 to 541 s each on 16 vCPUs (AMD EPYC, Intel Xeon).", "levels of the glass in our DFT code, once with HSE06 and twice with dielectric-dependent PBE0, 6 runs (114 atoms): 305 to 503 s each on 16 vCPUs (AMD EPYC, Intel Xeon).", "melt and quench of the insulator on the channel with PET-MAD, 10 runs (291 atoms): 707 to 1,749 s each on 16 vCPUs (AMD EPYC, Intel Xeon).", "r²SCAN relaxation of the stack in our DFT code, 10 runs (381 atoms): 440 to 831 s each on 16 vCPUs (AMD EPYC, Intel Xeon)."]}